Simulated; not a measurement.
{"formula": "Sr6FeIr2O12", "space_group": "C2/m", "property": "orbital make-up of the electronic states", "method": {"name": "r²SCAN+U (U = 2.5 eV on Fe), with Löwdin's projections of the states", "program": "our DFT code", "known_error": "In our tests on eleven compounds of Cr to Ni, VASP's U, which acts on other orbitals than our DFT code's, gave the d states 1 to 9 points more of the valence edge, in one made the lowest empty state another band's, and moved the d states' centre up by up to 0.4 eV and the anion's p down by up to 0.6 in the five where those were compared, while another choice of orbitals often changes a share by 10 to 60% of itself."}, "notes": ["Our DFT code projects the states on free atoms' orbitals, made orthogonal by Löwdin's method, and our own script averages over energy, so counts and shares are approximate.", "A shell's centre is the mean energy of the middle 80% of its filled states, over all its element's atoms, and its marks are the means around their 10% and 90% points. Its count includes its share of the bonds, so a formally empty shell has one too.", "What a shell has below the lowest energy that is counted, as in the 2s bands of N, O and F, is left out, so its count can be short.", "Energies are from the Fermi level, and states are counted down to −12 eV. A shell may have gaps between its marks, so its centre is a mean and needn't be a level. Weight in a distant band can pull a mark far out, and the centre too.", "The U lowers the filled states of the shell that it acts on and raises the empty ones, so these figures depend on its size.", "Densities of states are of both spins, and are converged to about 5%, except beside narrow peaks and in dips. Those at the Fermi level are averaged over about 0.1 eV, so beside a steep edge they take in its tail.", "The rest of the states lies in shells that aren't named, such as most elements' outer s, or in no orbital, as between the atoms. Most metals' empty p shells aren't projected on, so their neighbours' counts and shares take in part of that weight.", "The empty d shell of Sr is projected on for the shares, and not for the counts.", "The d shell of Sr is wide enough to take in part of the neighbours' states, so its weight at the Fermi level can be too high.", "These states are calculated without spin–orbit coupling, which would split Ir 5d.", "The remaining notes are on the crystal's structure and ground state.", "The magnetic orders were compared without spin–orbit coupling, which is strong on Ir, and can change which is lowest.", "r²SCAN+U can choose the wrong magnetic order, or give one to a crystal that really has none."], "caution": "The crystal's structure or ground state is in some doubt; see the notes after the results.", "structure": {"cell": {"a": 16.604, "b": 5.529, "c": 6.891, "beta": 113.67}, "sites": [["Sr", "4i", 0.1141, 0, 0.7075], ["Sr", "4i", 0.2112, 0, 0.292], ["Sr", "4i", 0.452, 0, 0.7115], ["Fe", "2a", 0, 0, 0], ["Ir", "4i", 0.3325, 0, 1], ["O", "4e", 0.25, 0.25, 0], ["O", "4i", 0.0537, 0, 0.3226], ["O", "4i", 0.2807, 0, 0.6768], ["O", "4i", 0.3884, 0, 0.322], ["O", "8j", 0.0846, 0.2533, 0.0007]], "relaxed_in": "r²SCAN+U (U = 2.5 eV on Fe)", "starting_structure": "a guess, made by putting other elements into another crystal's structure, and relaxing or resizing it with learned potentials"}, "values": {"filled_shells": {"Fe 3d": {"electrons_per_atom": 5.7, "centre_eV": -6.58, "lower_mark_eV": -8.2, "upper_mark_eV": -2.8}, "Ir 5d": {"electrons_per_atom": 6.5, "centre_eV": -4.43, "lower_mark_eV": -7.7, "upper_mark_eV": -0.6}, "O 2p": {"electrons_per_atom": 5.2, "centre_eV": -3.6, "lower_mark_eV": -6.8, "upper_mark_eV": -1.6}}, "states_at_the_fermi_level_per_eV_per_atom": 0.072, "mean_states_per_eV_per_atom_in_ranges_from_the_fermi_level": {"−1.5 to 0 eV": 0.3, "−0.3 to 0 eV": 0.047, "0 to 0.3 eV": 0.37, "0 to 1.5 eV": 0.1}, "shares_at_the_fermi_level_percent": {"Ir 5d": 53, "O 2p": 35, "Fe 3d": 6, "Sr 4d": 4, "the rest": 2}, "states_at_the_fermi_level_per_eV_per_atom_of_its_element": {"Sr 4d": 0.01, "Fe 3d": 0.09, "Ir 5d": 0.4, "O 2p": 0.043}}, "ground_state": {"method": "r²SCAN+U", "program": "our DFT code", "energy_above_hull_meV_per_atom": 0, "magnetic_order": "ferromagnetic", "kind_of_order_is_decided_in_this_method": false}, "notes_on_the_results": {"notes": ["Within 1.5 eV of the Fermi level the density of states, per eV and atom and averaged over about 0.1 eV, is highest (0.71) at −0.55 eV. It stays above half of that from −0.78 to −0.43 eV. Unaveraged, it is under 0.002, as in a gap or a very light band, from about +0.59 to +1.14 eV.", "The remaining notes are on the crystal's structure and ground state.", "The magnetic order is undecided, since the lowest states are too close to rank with confidence.", "The electrons with a U may settle in several states, and this is the lowest that a search found in this cell.", "The crystal comes out as a metal with its U, which suits insulators: a U favours moments, and an order of charges or orbitals that would open a gap can be missed.", "Spin–orbit coupling takes the ground state's density of states at the Fermi level from 0.07 to 0.20 per eV per atom."]}, "run_times": {"this_property": ["Our DFT code, r²SCAN+U single point with density of states, 2 runs (21 atoms, 294 k-points, 1,859-point k-mesh for the density of states, spin-polarised): 2.6 to 3.3 min each on 16 vCPUs (AMD EPYC).", "Of these, the runs added for the analysis of the shells used 53 vCPU-minutes.", "Of these, the runs added for the analysis of the Fermi level used 41 vCPU-minutes."]}}